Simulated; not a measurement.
{"formula": "ZnSb2F12", "space_group": "P-1", "property": "lattice thermal conductivity", "of": {"temperature_K": 600}, "method": {"name": "the phonons' Boltzmann equation with three-phonon, four-phonon and isotope scattering, and wave-like tunnelling between branches, on forces from r²SCAN+rVV10", "program": "The DFT code, phono3py 4.13 and FourPhonon 1.3, with our own scripts for the force constants", "known_error": "In our tests near 300 K, some in PBEsol, crystals that were too anharmonic for this method or had imaginary modes came out at 0.3 to 4 times the measured value."}, "notes": ["The crystal is taken as perfectly ordered, and any mixing of its elements on one kind of site, as in a solid solution, would usually lower the conductivity, and greatly if their masses differ widely.", "An element's sites are numbered in the order in which the structure lists them.", "Wavevectors q are in the reciprocal axes of the conventional cell.", "The values leave out spin–orbit coupling.", "The remaining notes are on the crystal's structure and ground state.", "The gap of a halide in r²SCAN+rVV10 is typically 25 to 35% too narrow, by our tests."], "caution": "Some of these results are doubtful; see the notes after them.", "structure": {"cell": {"a": 4.925, "b": 5.368, "c": 8.499, "alpha": 74.48, "beta": 89.79, "gamma": 62.98}, "sites": [["Zn", "1a", 0, 0, 0], ["Sb", "2i", 0.2621, 0.5117, 0.7331], ["F", "2i", -0.0002, 0.7324, 0.8714], ["F", "2i", 0.036, 0.2588, 0.4489], ["F", "2i", 0.068, 0.2632, 0.8011], ["F", "2i", 0.4539, 0.7454, 0.7134], ["F", "2i", 0.4595, 0.7435, 0.061], ["F", "2i", 0.4606, 0.7447, 0.3698]], "relaxed_in": "r²SCAN+rVV10", "starting_structure": "a guess, made by putting other elements into another crystal's structure, and relaxing or resizing it with learned potentials"}, "values": {"conductivity_W_per_m_K": null}, "ground_state": {"method": "r²SCAN+rVV10", "program": "dft", "energy_above_hull_meV_per_atom": 0, "magnetic_order": "none"}, "notes_on_the_results": {"notes": ["The conductivity isn't settled, since at 600 K the calculated widths of its phonons are on average 8.8% of their frequencies, and we trust this perturbation theory only up to 8%. Without four-phonon scattering, whose calculated rates are unsure once they are so high, the mean width would be 4.9%. The fitted force constants give no imaginary phonon.", "Much of the heat would pass by tunnelling between modes, which this method overestimates in a crystal of weakly bound layers, chains or molecules. The solution itself came to 0.91 W/(m K), as a mean over directions. That and the figures below may be far off, and count as no values. In our tests, crystals that were too anharmonic mostly came out at 0.4 to 0.9 times their measured conductivities, but CuI at 4 times. The force constants were fitted to the forces in 142 randomly displaced supercells, with Born charges found by perturbation theory with r²SCAN.", "By direction, the solution came to 0.93 W/(m K) along a, 1.03 along b and 0.77 along c, and its principal values are 0.74, 0.93 and 1.06. The lowest lies along the normal to a and b. The lowest isn't settled, since much of it is tunnelling between modes, which this method overestimates across weakly bound layers or chains.", "The heat capacity is 3.06 MJ/(m³ K). In displacements as large as classical thermal motion's, the cubic forces are 24% of the harmonic ones. The strongest bonds set that figure, which says little of a loosely held atom. Over all the modes, most of which carry little heat, the phonons' widths are on average 8.8% of their frequencies, and would be 4.9% without four-phonon scattering. Four-phonon collisions make 28% of the scattering of those that carry the heat.", "Half of the heat is carried by phonons below 45 cm⁻¹, and nine tenths below 264, in a spectrum that reaches 720 and whose widest gap runs from 360 to 481. Half is carried by free paths of over 3.4 nm, in modes that hold 1.1% of the heat capacity. Half is carried by phonons that are faster than 1.8 km/s, and half by those that live longer than 1.8 ps. These medians follow whichever modes still carry the heat, so more scattering can raise them.", "By frequency, in steps of 100 cm⁻¹ from zero, the shares of the heat are 80, 7, 6, 2, 0 and 4%, with 2% above 600. By branch, counted from the lowest at each wavevector, the first 6 carry 23, 28, 23, 2, 2 and 1%, and the other 39 together 21%.", "These are the 8 modes with the largest shares of the heat on this mesh of 495 wavevectors, each with its number of equivalent wavevectors, its frequency, speed and lifetime, and their joint share: branch 3 at q = (1/11, 1/9, 0), ×2, 28 cm⁻¹, 3.6 km/s, 6.2 ps, 2.5%; branch 3 at q = (0, 1/9, 0), ×2, 32 cm⁻¹, 3.7 km/s, 5.3 ps, 2.3%; branch 3 at q = (1/11, 0, 0), ×2, 23 cm⁻¹, 3.3 km/s, 6.2 ps, 2.0%; branch 2 at q = (1/11, 0, 0), ×2, 14 cm⁻¹, 2.1 km/s, 13 ps, 1.7%; branch 2 at q = (1/11, 1/9, 0), ×2, 16 cm⁻¹, 2.4 km/s, 9.0 ps, 1.6%; branch 2 at q = (0, 1/9, 0), ×2, 17 cm⁻¹, 2.1 km/s, 9.8 ps, 1.4%; branch 2 at q = (0, 0, 1/5), ×2, 18 cm⁻¹, 2.1 km/s, 7.2 ps, 1.2%; branch 1 at q = (0, 1/9, 0), ×2, 17 cm⁻¹, 2.1 km/s, 8.8 ps, 1.2%. The modes nearest Γ also stand for the longer waves that the mesh misses, so their shares, and those of the lowest frequencies, depend on the mesh. The four-phonon rates are sampled at random, so the lifetime and share of a mode that is scattered mostly that way can be far off.", "It would be 28% higher without four-phonon scattering, the same with one isotope of each element, and the same by relaxation times, which treat every collision as resisting the flow. Tunnelling between modes gives 47% of it, or 0.43 W/(m K), which is left out of the shares of the heat above. Our own correction for the longest sound waves, which phono3py's mesh samples poorly, gives 7% of the conductivity. In grains of 100 nm, whose walls scatter every phonon, it is 0.88 W/(m K), or 97% as much. That includes 0.43 W/(m K) of tunnelling, which was calculated again with the walls' scattering added to the modes' widths. Of the heat in those grains, tunnelling aside, half is carried below 47 cm⁻¹ and nine tenths below 274, and the lowest three branches carry 72%. Tunnelling isn't calculated again for the mean values without four-phonon scattering and with one isotope of each element, but is held at 0.43 W/(m K).", "By the fitted force constants, the lowest optical mode at Γ is 77 cm⁻¹, with 53% of its kinetic energy on F (21% on F4) and 47% on Sb; and the lowest mode of the waves that double the cell, at q = (0, 0, 1/2), is 31 cm⁻¹, moving the atoms mostly along a, with 44% of its kinetic energy on Sb, 42% on F (11% on F5) and 14% on Zn. Under 40 cm⁻¹ the fit can be off by tens of cm⁻¹, and can hide a weak instability. A mode can be low because its atoms are heavy, so these shares needn't show which atom is held most loosely.", "At 600 K its phonons are strongly damped. Heat then also shifts their frequencies, which is left out, and can change the value by a third or more.", "A separate calculation of its harmonic spectrum, by frozen waves, found no imaginary mode at its own wavevectors."]}, "run_times": {"this_property": ["Drawing of randomly displaced supercells: 3 s on 4 vCPUs (AMD EPYC).", "r²SCAN+rVV10 single point, 132 runs: from 4 s (45 atoms, 2×2×2 k-mesh) to 15 s (75 atoms, 2×2×2 k-mesh) on 16 vCPUs, summing to 21 min.", "r²SCAN+rVV10 single point, 14 runs (45 atoms, 6 k-points): 15 to 18 s each on 4 vCPUs (AMD EPYC), summing to 3.8 min.", "r²SCAN DFPT permittivity and Born charges with their ground state (15 atoms, 60 k-points, further k-points of its own for the field's response): 17 s on 16 vCPUs (AMD EPYC).", "phono3py and FourPhonon, phonon Boltzmann transport with three-phonon scattering and randomly sampled four-phonon processes, after a fit of force constants to given forces (15 atoms, 495 three-phonon q-points): 10 min on 16 vCPUs (AMD EPYC).", "Together these used 8.7 vCPU-hours."]}}